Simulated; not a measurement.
{"formula": "Mg2Be3(PO4)3(OH)·6H2O", "space_group": "P6_3", "property": "band gap under pressure", "method": {"name": "r²SCAN, from cells of slightly less and more volume with the shape and atoms relaxed, at 0 K", "program": "dft", "known_error": "In our tests of r²SCAN on nine mostly stiff crystals without moments, the gap's dE/d ln V was on average 1.0 eV from the measured one and its dE/dP 7 meV per GPa, though a soft crystal's error per GPa can be many times that."}, "notes": ["The remaining notes are on the crystal's structure and ground state.", "The gap in r²SCAN is typically 20 to 30% too narrow, by our tests."], "values": {"gap_slope_with_pressure_meV_per_GPa": 117, "gap_slope_with_log_volume_eV": -7.12, "least_direct_gap_slope_with_log_volume_eV": -7.12, "hydrostatic_bulk_modulus_GPa": 61.0}, "structure": {"cell": {"a": 9.918, "c": 8.091}, "sites": [["Mg", "2b", "1/3", "2/3", 0.0008], ["Mg", "2b", "1/3", "2/3", 0.3543], ["Be", "6c", 0.0783, 0.1949, 0.8261], ["H", "2a", 0, 0, 0.5], ["H", "6c", 0.0708, 0.4647, 0.8861], ["H", "6c", 0.0789, 0.6233, 0.8307], ["H", "6c", 0.1182, 0.3973, 0.5125], ["H", "6c", 0.1603, 0.5366, 0.6291], ["P", "6c", 0.1255, 0.3146, 0.1494], ["O", "2a", 0, 0, 0.3802], ["O", "6c", 0.0044, 0.7395, 0.7815], ["O", "6c", 0.0115, 0.7997, 0.1653], ["O", "6c", 0.0559, 0.2896, 0.9741], ["O", "6c", 0.1401, 0.5703, 0.8447], ["O", "6c", 0.1642, 0.5097, 0.5135], ["O", "6c", 0.242, 0.4873, 0.1741]], "relaxed_in": "r²SCAN", "starting_structure": "a calculated one from the Materials Project"}, "ground_state": {"method": "r²SCAN", "program": "dft", "energy_above_hull_meV_per_atom": 0, "band_gap_eV": 6.23, "magnetic_order": "none"}, "notes_on_the_results": {"notes": ["With 2% less and more volume (steps of 0.02 in ln V), and the shape and atoms relaxed, the pressure changes by +1.28 and −1.16 GPa, which is a bulk modulus of 61.0 GPa. Each 1% of volume changes a by 0.32% and c by 0.36%.", "The r²SCAN gap changes by +144 meV when squeezed and by −141 meV when stretched, so dE/d ln V is −7.12 eV and dE/dP is 116.7 meV per GPa.", "The gap stays direct, so the least direct gap has nearly the same slope."]}, "run_times": {"this_property": ["r²SCAN relaxation in a fixed cell, 5 runs (80 atoms, 80 k-points): from 26 s (2 steps) to 2.4 min (7 steps) on 16 vCPUs, summing to 6.2 min.", "r²SCAN single point with band energies, 3 runs (80 atoms, 3×3×3 k-mesh, bands at 21 k-points): 19 to 21 s each on 16 vCPUs (AMD EPYC), summing to 59 s.", "Together these used 1.9 vCPU-hours."]}}